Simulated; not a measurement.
{"formula": "FeCoAl2", "space_group": "P4/mmm", "property": "electric field gradients and quadrupole couplings", "method": {"name": "r²SCAN", "program": "dft", "known_error": "In our tests on 74 crystals, none a known magnet or with a U, 83 quadrupole couplings lay typically 10% from the measured ones, but small ones can be far off, and in four salts with nearly degenerate d orbitals Fe's Mössbauer splittings were mostly 1.6 to 3 times too large."}, "notes": ["The gradients are for atoms at rest. Vzz is the tensor's principal value of largest size. A coupling is the size of eQVzz/h, for the isotope's tabulated quadrupole moment Q (Stone, IAEA, INDC(NDS)-0833, 2021).", "The gradients are those of the magnetic state, whose order, uneven filling of the orbitals or slight distortion can give a site a gradient or an asymmetry that the structure's symmetry forbids. Where it makes a site's atoms differ, the largest is given. An NQR line leaves out the hyperfine field of that order, which would split it.", "The remaining notes are on the crystal's structure and ground state.", "r²SCAN puts the magnetic metals Cr, Fe and Co too low in energy beside many of their compounds, so one that has been made can seem unstable, most of all where that element is among its competing phases.", "r²SCAN can give a metal moments that are too large, or that the real one lacks, and can choose the wrong order."], "caution": "Some of these results are doubtful; see the notes after them.", "values": {"sites": {"Fe": {"Vzz_1e21_V_per_m2": 2.05, "asymmetry": 0.0}, "Co": {"Vzz_1e21_V_per_m2": -0.32, "asymmetry": 0.0, "isotope": "59Co", "quadrupole_coupling_size_MHz": 3.25, "highest_NQR_line_MHz": 0.696}, "Al": {"Vzz_1e21_V_per_m2": 0.44, "asymmetry": 0.84, "Vzz_axis": "at right angles to c", "isotope": "27Al", "quadrupole_coupling_size_MHz": 1.57, "highest_NQR_line_MHz": 0.428}}}, "structure": {"cell": {"a": 4.066, "c": 2.848}, "sites": [["Fe", "1a", 0, 0, 0], ["Co", "1c", 0.5, 0.5, 0], ["Al", "2e", 0, 0.5, 0.5]], "relaxed_in": "r²SCAN", "starting_structure": "a calculated one from the Open Quantum Materials Database"}, "ground_state": {"method": "r²SCAN", "program": "dft", "energy_above_hull_meV_per_atom": 44, "magnetic_order": "ferrimagnetic"}, "notes_on_the_results": {"notes": ["By Löwdin's projections, Al's p orbital along the axis of Vzz holds 0.80 electrons, and the two across it 0.82 each on average. These counts move charge from anions to cations, so they compare only between sites with like neighbours, and to about 0.03 electron. In our tests an imbalance of under 0.2 electron followed the gradient poorly.", "At Fe and Co, a coarser mesh of k-points may change the gradient by up to a quarter, or by 0.04 × 10²¹ V/m² where it is small.", "Where the asymmetry is near 1, Vzz's sign and axis say little.", "The remaining notes are on the crystal's structure and ground state.", "Another structure of this formula, one built by analogy with a form of CoNiAl₂, in space group P4/mmm too but with its atoms arranged differently, lies 29 meV per atom below the crystal."]}, "run_times": {"this_property": ["r²SCAN single point with electric field gradients, 2 runs (4 atoms, spin-polarised): 34 s (7,840 k-points) and 70 s (21,168 k-points) on 16 vCPUs (AMD EPYC).", "r²SCAN single point (4 atoms, 4,536 k-points, spin-polarised): 60 s on 4 vCPUs (AMD EPYC).", "Together these used 32 vCPU-minutes."]}}